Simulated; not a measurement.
{"material": "amorphous Zr₃₅Hf₂₅La₂₅Ti₁₅ oxide", "nominal_atomic_percent": {"Hf": 8.7, "La": 8.7, "O": 65.22, "Ti": 5.22, "Zr": 12.17}, "how_its_cells_were_made": "The learned potential PET-MAD-S 1.6 cooled 6 melts of about 99 atoms (starting temperature 4400 to 4500 K) at 97 to 99 K/ps, with its pressure corrected to DFT's, to 45% of their starting temperature, and then to 300 K in a few ps. VASP, in r²SCAN+rVV10 without spin, then relaxed each glass's atoms and volume at 0 K. Springs kept the hot anions from pairing. So fast a quench leaves more disorder than a real glass has, and the composition may really crystallise or unmix.", "cell": "Number 3 of 6. One cell's values scatter about the glass's.", "atoms_in_the_cell": {"Hf": 9, "La": 8, "O": 64, "Ti": 5, "Zr": 12}, "structure": {"method": "A learned potential's quench, last relaxed in r²SCAN+rVV10 by our DFT code.", "cubic_cell_side_angstrom": 10.852, "positions_angstrom": {"Hf": [[6.98, 9.28, 8.9], [0.64, 2.9, 9.27], [3.98, 2.86, 9.22], [6.18, 3.86, 0.96], [7.84, 7.0, 0.9], [8.32, 8.93, 3.7], [9.19, 4.44, 10.4], [1.68, 10.37, 9.8], [4.19, 0.13, 7.5]], "La": [[3.09, 5.97, 3.56], [9.59, 0.02, 0.78], [3.11, 5.68, 0.11], [1.8, 9.07, 5.39], [0.12, 7.29, 8.91], [5.01, 0.74, 3.47], [9.3, 3.68, 6.82], [1.42, 2.71, 1.79]], "O": [[4.99, 4.43, 10.16], [6.22, 10.13, 6.93], [7.16, 8.36, 10.59], [2.39, 3.51, 10.27], [8.99, 1.92, 5.03], [5.22, 5.57, 2.01], [9.98, 7.82, 4.44], [1.01, 2.31, 4.19], [4.56, 7.04, 9.6], [1.8, 6.55, 5.49], [6.51, 1.85, 5.14], [10.74, 3.64, 0.33], [2.24, 3.08, 7.79], [5.43, 2.04, 10.56], [0.09, 1.82, 7.49], [3.39, 1.01, 1.61], [8.83, 9.96, 5.62], [0.52, 5.85, 2.9], [0.03, 8.75, 6.82], [3.93, 9.03, 6.72], [8.74, 8.86, 7.98], [0.76, 1.27, 10.49], [7.6, 0.15, 9.95], [10.63, 10.17, 9.11], [2.11, 8.72, 8.72], [7.75, 3.03, 0.07], [4.41, 6.56, 6.92], [3.89, 1.62, 5.93], [5.05, 9.92, 9.16], [0.61, 0.42, 2.43], [1.27, 6.92, 0.12], [2.17, 0.08, 7.13], [10.54, 4.79, 8.84], [7.58, 7.65, 5.36], [9.57, 2.37, 2.55], [7.27, 5.58, 10.24], [9.14, 4.62, 4.55], [3.67, 4.25, 5.26], [6.3, 2.63, 2.5], [6.52, 7.5, 7.84], [0.63, 9.44, 0.61], [5.48, 1.85, 7.93], [9.18, 2.77, 9.06], [1.83, 8.19, 2.82], [8.22, 0.93, 7.43], [9.63, 6.41, 0.22], [6.41, 4.49, 4.64], [5.83, 10.45, 1.66], [9.21, 8.44, 1.77], [5.09, 7.03, 4.34], [7.67, 4.93, 2.07], [9.73, 6.31, 6.74], [6.55, 9.93, 4.46], [0.74, 4.25, 6.0], [9.02, 10.71, 3.1], [4.4, 4.27, 7.76], [2.29, 6.21, 8.43], [3.09, 10.32, 3.9], [3.12, 9.68, 0.3], [3.28, 0.88, 9.29], [7.16, 7.48, 2.76], [0.33, 0.24, 5.41], [6.95, 4.12, 7.57], [2.88, 4.4, 2.03]], "Ti": [[9.15, 7.97, 6.36], [10.32, 1.15, 3.88], [3.55, 7.65, 8.25], [7.38, 0.28, 5.81], [6.32, 5.93, 3.42]], "Zr": [[2.21, 10.12, 2.09], [0.23, 7.5, 1.66], [5.91, 5.64, 8.59], [2.54, 5.0, 6.78], [8.03, 3.17, 3.58], [1.7, 1.85, 6.06], [10.71, 5.82, 4.78], [4.76, 0.08, 0.18], [10.11, 10.71, 7.27], [7.28, 1.92, 9.17], [5.34, 3.32, 6.1], [5.69, 8.09, 5.99]]}}, "density": {"method": "The volume that VASP's r²SCAN+rVV10 gave after the learned potential's quench.", "known_error": "It was 4% from the measured density (root mean square) in 45 oxide glasses and dense films.", "g_per_cm3": 6.59}, "thermal_conductivity": {"method": "Calculated by the harmonic theory of Allen and Feldman, in r²SCAN+rVV10 without spin, by our plane-wave PAW DFT code. That relaxed the cell's atoms again at its volume, to 0.003 eV/Å, and found its force constants by perturbation theory, at 500 eV and Γ. They were interpolated to 4×4×4 wavevectors, with the long-ranged forces of the Born charges. A mode's diffusivity sums its couplings to the others by the heat flux, and we gave that sum's delta function a Gaussian's standard deviation of 1.1 meV, which is four spacings of the lower half of the modes. The modes have Bose–Einstein statistics, and the structure is frozen at every temperature. Anharmonicity, the long free paths of sound waves, any electrons' heat and a film's interfaces are left out.", "known_error": "It usually reads low, and it failed its check on films. For about 55 bulk oxide glasses at room temperature, it gave a median 0.8 of the measured value, and 0.65 to 1.1 for eight in ten. About a quarter of those were measured as diffusivities, which we multiplied by our own heat capacities. For 19 oxide and nitride films the median was 0.8 too, but that range was 0.5 to 1.6, and it predicted the changes between one laboratory's films no better than assuming none. In–Zn and In–Ga–Zn oxides read 0.45 to 0.75, and no oxide of Hf or Zr could be checked. Other temperatures are nearly unchecked, and the cold values can be much lower still, as Si₃N₄'s was at 100 K.", "at_300_k_w_per_m_k": 0.868, "along_x_y_and_z_at_300_k_w_per_m_k": [0.906, 0.845, 0.854], "by_temperature_w_per_m_k": {"100 K": 0.418, "150 K": 0.589, "200 K": 0.716, "250 K": 0.805, "300 K": 0.868, "400 K": 0.946, "500 K": 0.988, "600 K": 1.01}}, "dielectric_response": {"method": "Perturbation theory in r²SCAN+rVV10 by our DFT code, on a shifted 2×2×2 mesh, with the ions' part from the harmonic modes at Γ. One soft mode can dominate that part in a cell.", "known_error": "These weren't themselves checked against measurements. In 356 oxide cells both constants were a median 2% above those of a method in VASP, whose static constant erred by about 25% against measured oxides. That one was 1.6 to 1.8 times too high for five of nine films with much La or Zr, and only 0.4 to 0.6 of the four highest measured constants, those of Nb₂O₅, SrTa₂O₆, LaLuO₃ and a bismuth borate.", "electronic_dielectric_constant": 4.61, "static_dielectric_constant": 25.6, "mean_born_charges_e": {"Hf": 5.02, "La": 4.32, "O": -2.57, "Ti": 4.87, "Zr": 5.01}}, "run_times": ["r²SCAN+rVV10 relaxation, perturbation theory with a field and Allen–Feldman sums in our DFT code (98 atoms): 729 s on 16 vCPUs (AMD EPYC)."]}